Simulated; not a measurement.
{"formula": "CeO2", "space_group": "Fm-3m", "property": "an insulator's quasiparticle gap, as photoemission measures it", "method": {"name": "G₀W₀, starting from the crystal as relaxed in r²SCAN", "program": "dft", "settings": {"start": "r²SCAN"}, "as_run": ["G₀W₀ from r²SCAN, by the DFT code, on the structure that r²SCAN relaxed in the DFT code, with the screening's full dependence on frequency and without spin–orbit coupling or phonons."], "by_quantity": ["band gap, least direct gap: G₀W₀ from r²SCAN"], "in_general": "One step of many-body perturbation theory corrects a starting functional's band edges for screened exchange and correlation. Excitons, phonons and spin–orbit coupling, which usually lower absorption edges, are left out. Started from r²SCAN it averaged 0.1 eV above 24 simple solids' measured gaps, and started from HSE06 0.3, scattering by 0.2. Those tests extrapolated the basis, where this calculation takes the DFT code's correction for it, and their errors needn't hold where compact d or f levels form a band edge. The DFT code calculates the quasiparticle levels. Our own scripts extrapolate them in k-points, apply the DFT code's correction for the incomplete basis, interpolate the corrections onto the crystal's denser bands, and for heavy atoms may estimate spin–orbit coupling from its effect in r²SCAN."}, "notes": ["G₀W₀ from r²SCAN, by the DFT code, on the structure that r²SCAN relaxed in the DFT code, with the screening's full dependence on frequency and without spin–orbit coupling or phonons."], "caution": "Some of these results are doubtful; see the notes after them.", "structure": {"cell": {"a": 5.438}, "sites": [["Ce", "4a", 0, 0, 0], ["O", "8c", 0.25, 0.25, 0.25]], "relaxed_in": "r²SCAN", "starting_structure": "a measured one from the Crystallography Open Database"}, "values": {"band_gap_by_G₀W₀_from_r²SCAN_in_eV": 3.25, "least_direct_gap_by_G₀W₀_from_r²SCAN_in_eV": 3.36, "excess_of_the_least_direct_gap_over_the_band_gap_by_G₀W₀_from_r²SCAN_in_eV": 0.1}, "notes_on_the_results": {"notes": ["Band gap by G₀W₀: 3.25 eV, indirect, from a point near k = (0.5, 0.5, 0) to L. The least direct gap is 3.36 eV, at a point near k = (0.55, 0.55, 0). Here k is in the reciprocal axes of the conventional cell.", "In r²SCAN, G₀W₀'s two edge states lie 2.20 eV apart. With bare exact exchange in place of r²SCAN's exchange and correlation they would lie 18.5 eV apart, so screening takes back 15.2 eV. The quasiparticles' weights Z are 0.71 at the top and 0.59 at the bottom.", "Convergence: 128 k-points, with the screening and the empty bands cut off at 100 eV, give an unconverged 3.85 eV between the final edge states. Extrapolating the mesh, from 64 and 128 points, changes that by −0.02 eV. The DFT code's own correction for the incomplete basis, taken from two further runs on that finer mesh, one without it and one with it and with the program's own choice of bands and screening cutoff, changes those states' separation by −0.58 eV. The numerical error is about ±0.25 eV, mostly from the basis. That error's share from the basis isn't measured for this crystal, but is taken as 40% of the correction, and at least 0.25 eV.", "A quasiparticle's weight is so low that the one-step correction is unreliable. The compact f levels of Ce converge very slowly with the basis in GW, so where they form a band edge, the gap rests on the DFT code's correction for that basis, and may be off by a few tenths of an eV. An empty f level of Ce may form the conduction bottom. Spin–orbit coupling narrows r²SCAN's gap by 0.07 eV, and with its effect on each edge G₀W₀ would give about 3.18 eV."], "on_the_method": {"caveats": ["A quasiparticle's weight is so low that the one-step correction is unreliable. The compact f levels of Ce converge very slowly with the basis in GW, so where they form a band edge, the gap rests on the DFT code's correction for that basis, and may be off by a few tenths of an eV. An empty f level of Ce may form the conduction bottom.", "The numerical error is about ±0.25 eV, mostly from the basis. That error's share from the basis isn't measured for this crystal, but is taken as 40% of the correction, and at least 0.25 eV."], "uncertainty_of_the_calculation": {"band gap": "0.25 eV"}}}, "run_times": {"this_calculation": ["G₀W₀@r²SCAN quasiparticle energies with their ground state, 2 runs (3 atoms, 103 bands, 100 eV screening cutoff): 29 s (4×4×4 k-mesh) and 84 s (128 k-points) on 4 vCPUs (Intel Xeon).", "G₀W₀@r²SCAN quasiparticle energies without the basis correction, with their ground state (3 atoms, 128 k-points, 103 bands, 100 eV screening cutoff): 14 s on 4 vCPUs (Intel Xeon).", "G₀W₀@r²SCAN quasiparticle energies with the basis correction, with their ground state (3 atoms, 128 k-points, 101 bands, 101 eV screening cutoff): 15 s on 4 vCPUs (Intel Xeon).", "r²SCAN single point with band energies, 2 runs (3 atoms, 6×6×6 k-mesh): 1 s (bands at 3 k-points) and 4 s (bands at 8 k-points) on 4 vCPUs (Intel Xeon).", "r²SCAN+SOC single point with band energies (3 atoms, 6×6×6 k-mesh, with a search for the band edges over many further k-points): 26 s on 4 vCPUs (Intel Xeon).", "Together these used 12 vCPU-minutes."]}}